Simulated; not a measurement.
{"formula": "NaCaTaO4", "space_group": "Cmcm", "property": "Bader charges", "method": {"name": "r²SCAN, with Bader's analysis of the density", "program": "our DFT code", "known_error": "In our tests on over 100 crystals, our DFT code's and VASP's mean charges of an element differed by 0.01 e in the median, and by about 0.3 e at most, in perchlorates, where our DFT code's match a calculation with all the electrons."}, "notes": ["Sites are numbered by element in the order of the structure's list, and are given only where an element's atoms differ by 0.05 e or more.", "A Bader charge is not an oxidation state: in a salt it's usually smaller, and in an alloy it also counts how the atoms share the space.", "Our own script averages the atoms' charges, and gives any maximum of the density on a bond between two like atoms of a non-metal or metalloid to those atoms.", "The values leave out spin–orbit coupling.", "The remaining notes are on the crystal's structure and ground state.", "In a wide-gap oxide of Ti, V, Nb, Ta, Mo or W, the gap in r²SCAN is typically 0 to 15% below the measured edge of absorption, by our tests."], "values": {"mean_charges_e": {"Na": 0.88, "Ca": 1.64, "Ta": 2.77, "O": -1.32}, "charges_of_unlike_sites_e": {"O1": -1.29, "O2": -1.35}, "mean_basin_volumes_Å3": {"Na": 9.0, "Ca": 12.1, "Ta": 12.2, "O": 18.1}}, "structure": {"cell": {"a": 6.158, "b": 9.583, "c": 7.151}, "sites": [["Na", "4c", 0, 0.3215, 0.25], ["Ca", "4a", 0, 0, 0], ["Ta", "4c", 0, 0.6482, 0.25], ["O", "8f", 0, 0.2393, 0.5431], ["O", "8g", 0.2435, 0.5305, 0.25]], "relaxed_in": "r²SCAN", "starting_structure": "a calculated one from the Open Quantum Materials Database"}, "ground_state": {"method": "r²SCAN", "program": "our DFT code", "energy_above_hull_meV_per_atom": 75, "magnetic_order": "none"}, "run_times": {"this_property": ["Our DFT code, r²SCAN single point with Bader charges (14 atoms, 192 k-points): 22 s on 4 vCPUs (Intel Xeon)."]}}